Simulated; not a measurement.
{"material": "amorphous SiO₂/largely crystalline HfO₂ with an oxide layer of 75% Sr and 25% Mg", "family": "dipole layers between amorphous silica and largely crystalline hafnia", "design": {"dopant": "Mg", "codopant": "Sr", "share": 75}, "added_cations_1e14_per_cm2": {"Mg": 1.81, "Sr": 5.44}, "method": "Learned potentials made this structure. NEP89 quenched the two films, and PET-MAD relaxed them, and then, with every mass set to 25 u, melted the middle of the stack at 5000 K, held it at 3200 K for 4.5 ps, cooled it to 1400 K in 9 ps and then to 100 K, and relaxed it. r²SCAN at 500 eV (PAW, Γ point, dipole correction) then relaxed it for up to 12 steps, towards 0.12 eV/Å. Atoms tagged 0 stayed where the potentials put them, and those tagged 2 moved as one body. The undoped stacks' and crystalline oxides' values were calculated beforehand in the DFT code, with the same PAW files. A threshold shift is the vacuum step of a blank, which is the same stack with a layer of HfO₂, less this stack's.", "check_against_measurements": "This method missed its check: for six elements, differences between mean shifts were 0.32 V off, where 0.25 was allowed and predicting no change gives 0.44. That supports a large change's direction, and not its size. The other quantities are unchecked. Measured with Sr alone, in other stacks: the most negative of five caps of unknown dose (Kirsch et al., Applied Physics Letters, 2008), whose shifts were 0.25 to 0.6 V in size (Sivasubramani et al., VLSI Symposium 2007).", "limits": "There is no silicon channel, gate metal or fixed charge, and the layer was put at the interface by hand. The potentials have no explicit long-range electrostatics. PET-MAD's energies favour large dipoles more than r²SCAN's do, so it probably exaggerates differences between layers. The slab's free faces can set its gap. The melt's height is fixed by an assumed volume for each oxide, which the added thickness mostly repeats.", "note": "This is one small glass. Its step scatters from glass to glass by 0.6 to 1.2 V, depending on the layer, so only the mean of many is a prediction. A state's shares are as the DFT code divides it among the atoms, and another division would give other shares.", "zero_of_the_shifts": "The blank only adds HfO₂ to HfO₂, which should shift nothing, yet its vacuum step lies 0.26 ± 0.05 V from that of the stack with no layer, for an unknown cause. So the zero of these shifts is unsure by about that much, and those from the blank were mostly more negative than the measured ones.", "threshold_shift_of_all_cells_V": {"mean": -1.016, "standard_error": 0.078, "cells": 127, "mean_from_the_stack_with_no_layer": -0.744}, "r2SCAN": {"vacuum_step_hafnia_less_silica_eV": -1.345, "slab_gap_eV": 3.908, "highest_filled_state_shares": {"O": 0.94, "Si": 0.05, "Hf": 0.0, "Sr": 0.01, "Mg": 0.0}, "lowest_empty_state_shares": {"O": 0.41, "Si": 0.0, "Hf": 0.59, "Sr": 0.0, "Mg": 0.0}, "threshold_shift_V": -0.199, "largest_force_left_eV_per_angstrom": 0.129, "dopants": {"Mg": {"effective_coordination_number": 3.72, "oxygen_bond_angstrom": 1.968, "share_of_its_oxygens_on_Si": 0.88, "share_of_its_oxygens_on_Hf": 0.38}, "Sr": {"effective_coordination_number": 5.2, "oxygen_bond_angstrom": 2.547, "share_of_its_oxygens_on_Si": 0.65, "share_of_its_oxygens_on_Hf": 0.42}}, "Si_O_Si_bridges": 40, "oxygens_on_one_Si": 16, "O_O_bonds": 0}, "structure_from_the_learned_potentials": {"cell_angstrom": [10.5, 10.5, 29.0], "elements": "O Si Si Si O O O Si O O O O O O O Si O O Si Si O O Si O O Si O O Si O Si O Si O Si O O O Si O O O O O Si Si O O O Si O O O O Si O O Si O O O O O Si O Si O Si Si Si O O O O O Hf O Hf O O Hf Hf Hf Hf Hf O O O Hf O O O O Hf O Hf O O O O O O O O O O O O O Hf O Hf Hf O Hf Hf O O O O Hf Hf O O O Hf O O Hf O Hf Hf Hf O O O Hf O O O O Hf O O Sr O O O Sr Mg Sr O Sr Sr O Mg O Sr O O", "tags": "1110101001101010110001001000111010000111111011110110101010000101001110101111211111112121212222212212122212221221222111112111222111222211221221211111111111111111", "positions_angstrom": [[8.752, 6.836, 16.053], [5.794, 9.598, 10.156], [2.867, 7.6, 13.294], [6.634, 8.382, 7.513], [6.248, 1.123, 12.743], [3.826, 2.789, 8.828], [5.415, 0.677, 10.338], [9.465, 2.589, 8.281], [0.504, 2.255, 7.817], [2.735, 8.986, 14.225], [1.795, 5.251, 8.921], [0.215, 10.23, 7.775], [4.41, 8.833, 9.807], [9.564, 5.928, 6.094], [3.935, 2.1, 12.336], [0.152, 10.073, 6.139], [1.327, 4.691, 12.892], [5.978, 3.149, 10.935], [8.408, 1.641, 5.844], [4.251, 2.934, 7.289], [5.741, 6.997, 7.515], [8.575, 10.4, 13.116], [5.97, 5.375, 7.436], [7.142, 5.053, 6.372], [6.308, 5.778, 11.321], [5.689, 0.572, 6.106], [8.088, 7.968, 6.97], [10.138, 7.206, 8.404], [0.515, 2.201, 10.691], [3.652, 6.501, 14.118], [5.737, 4.68, 10.381], [8.391, 1.663, 7.479], [2.858, 4.09, 9.515], [6.766, 9.087, 8.956], [2.854, 0.858, 6.152], [1.548, 0.157, 5.48], [4.211, 0.313, 5.436], [1.005, 0.823, 9.977], [0.865, 6.574, 9.445], [10.202, 0.407, 18.002], [4.047, 4.852, 10.29], [3.731, 7.646, 11.923], [1.797, 3.247, 10.473], [4.683, 4.481, 6.989], [0.559, 3.889, 16.469], [3.076, 8.568, 10.692], [2.455, 9.778, 11.469], [9.604, 2.557, 9.933], [3.076, 2.492, 6.227], [5.317, 1.808, 11.534], [0.152, 6.164, 10.89], [6.43, 4.784, 8.872], [1.301, 7.355, 12.898], [9.149, 4.119, 7.885], [8.911, 5.685, 14.915], [2.651, 0.53, 7.762], [1.947, 7.754, 9.784], [9.586, 7.378, 6.871], [9.504, 0.503, 5.446], [8.792, 3.213, 5.446], [6.974, 1.133, 5.256], [6.364, 9.377, 14.162], [6.045, 9.573, 6.601], [7.013, 10.151, 12.893], [5.433, 1.809, 7.143], [8.686, 4.574, 6.391], [0.54, 1.952, 12.263], [1.618, 9.167, 15.498], [0.472, 5.966, 12.524], [1.196, 0.878, 8.396], [6.585, 9.236, 11.564], [10.424, 8.464, 5.973], [2.292, 10.383, 16.388], [1.391, 2.725, 20.151], [10.122, 5.584, 18.154], [8.468, 6.706, 18.367], [10.226, 1.282, 21.929], [3.155, 3.766, 19.674], [5.08, 7.893, 20.1], [8.488, 5.256, 19.95], [5.133, 1.481, 18.164], [10.291, 4.145, 19.66], [10.293, 9.484, 19.572], [6.746, 9.309, 19.559], [6.726, 5.061, 23.318], [0.029, 3.094, 17.866], [4.977, 9.013, 23.682], [3.148, 2.343, 18.201], [4.977, 7.645, 22.212], [4.843, 5.075, 19.538], [3.222, 3.811, 21.732], [6.726, 6.529, 21.923], [10.229, 3.81, 21.735], [10.225, 5.06, 23.321], [3.224, 1.282, 21.927], [8.422, 1.441, 18.188], [4.973, 3.764, 23.682], [1.478, 9.01, 23.684], [6.752, 7.995, 17.994], [10.225, 6.53, 21.928], [4.638, 5.7, 16.622], [1.478, 3.763, 23.694], [1.475, 0.953, 23.744], [8.476, 0.956, 23.743], [1.766, 10.349, 19.225], [8.472, 6.208, 23.741], [6.733, 3.809, 21.735], [4.977, 0.954, 23.736], [5.01, 2.604, 20.076], [4.976, 2.395, 22.211], [6.733, 9.058, 21.729], [1.49, 1.28, 17.615], [1.475, 7.645, 22.209], [1.475, 6.206, 23.742], [8.476, 7.647, 22.21], [1.239, 6.812, 18.14], [8.607, 2.732, 19.94], [9.658, 6.144, 13.493], [1.728, 5.2, 19.456], [1.368, 7.908, 20.028], [10.226, 10.307, 23.315], [3.236, 9.0, 19.646], [6.813, 0.202, 18.007], [4.721, 10.289, 19.261], [3.228, 6.53, 21.927], [6.728, 10.31, 23.314], [10.228, 9.059, 21.728], [8.497, 10.447, 19.788], [6.791, 4.11, 19.654], [8.399, 7.93, 20.044], [1.475, 2.398, 22.218], [8.478, 2.399, 22.216], [3.225, 10.306, 23.314], [8.481, 3.764, 23.693], [10.116, 8.155, 18.088], [1.65, 5.063, 16.698], [3.225, 5.059, 23.319], [6.729, 1.281, 21.924], [1.179, 2.504, 15.825], [4.978, 6.207, 23.744], [8.479, 9.013, 23.685], [5.164, 6.598, 18.252], [3.225, 9.058, 21.727], [3.268, 7.523, 18.24], [4.306, 0.476, 14.422], [6.91, 5.416, 18.022], [0.235, 9.687, 14.874], [7.472, 5.132, 14.476], [6.189, 3.902, 16.022], [2.978, 6.147, 15.825], [6.029, 6.877, 13.238], [4.969, 1.743, 16.254], [9.612, 2.014, 14.297], [8.409, 9.4, 15.794], [8.434, 1.472, 16.225], [2.3, 3.132, 12.452], [6.736, 2.793, 18.137], [0.307, 9.69, 12.348], [1.644, 7.699, 16.218], [9.81, 4.375, 15.508]]}, "structure_after_r2SCAN": {"cell_angstrom": [10.5, 10.5, 29.0], "elements": "O Si Si Si O O O Si O O O O O O O Si O O Si Si O O Si O O Si O O Si O Si O Si O Si O O O Si O O O O O Si Si O O O Si O O O O Si O O Si O O O O O Si O Si O Si Si Si O O O O O Hf O Hf O O Hf Hf Hf Hf Hf O O O Hf O O O O Hf O Hf O O O O O O O O O O O O O Hf O Hf Hf O Hf Hf O O O O Hf Hf O O O Hf O O Hf O Hf Hf Hf O O O Hf O O O O Hf O O Sr O O O Sr Mg Sr O Sr Sr O Mg O Sr O O", "tags": "1110101001101010110001001000111010000111111011110110101010000101001110101111211111112121212222212212122212221221222111112111222111222211221221211111111111111111", "positions_angstrom": [[8.646, 6.488, 15.742], [5.706, 9.597, 10.075], [2.881, 7.158, 12.98], [6.634, 8.382, 7.513], [6.254, 1.038, 12.677], [3.826, 2.789, 8.828], [5.365, 0.678, 10.272], [9.465, 2.589, 8.281], [0.504, 2.255, 7.817], [2.96, 8.416, 14.073], [1.844, 5.23, 8.903], [0.215, 10.23, 7.775], [4.322, 8.874, 9.642], [9.564, 5.928, 6.094], [3.918, 2.041, 12.312], [0.152, 10.073, 6.139], [1.086, 4.488, 12.745], [5.994, 3.113, 10.941], [8.408, 1.641, 5.844], [4.251, 2.934, 7.289], [5.741, 6.997, 7.515], [8.538, 10.249, 12.896], [5.97, 5.375, 7.436], [7.142, 5.053, 6.372], [6.35, 5.704, 11.388], [5.689, 0.572, 6.106], [8.088, 7.968, 6.97], [10.138, 7.206, 8.404], [0.535, 2.177, 10.686], [3.522, 5.866, 13.634], [5.757, 4.659, 10.398], [8.391, 1.663, 7.479], [2.878, 4.063, 9.545], [6.766, 9.087, 8.956], [2.854, 0.858, 6.152], [1.548, 0.157, 5.48], [4.211, 0.313, 5.436], [1.039, 0.792, 9.975], [0.857, 6.524, 9.381], [10.256, 0.086, 17.552], [4.077, 4.822, 10.294], [3.765, 7.446, 11.667], [1.816, 3.203, 10.481], [4.683, 4.481, 6.989], [0.806, 3.572, 16.057], [3.074, 8.517, 10.614], [2.55, 9.688, 11.53], [9.612, 2.52, 9.929], [3.076, 2.492, 6.227], [5.296, 1.773, 11.496], [0.048, 6.022, 10.716], [6.43, 4.784, 8.872], [1.298, 7.138, 12.616], [9.149, 4.119, 7.885], [8.99, 5.349, 14.651], [2.651, 0.53, 7.762], [1.86, 7.764, 9.762], [9.586, 7.378, 6.871], [9.504, 0.503, 5.446], [8.792, 3.213, 5.446], [6.974, 1.133, 5.256], [6.38, 9.201, 14.047], [6.045, 9.573, 6.601], [6.96, 10.015, 12.779], [5.433, 1.809, 7.143], [8.686, 4.574, 6.391], [0.475, 1.83, 12.235], [1.705, 8.728, 15.162], [0.358, 5.811, 12.325], [1.196, 0.878, 8.396], [6.414, 9.163, 11.482], [10.424, 8.464, 5.973], [2.346, 9.987, 16.013], [1.44, 2.402, 19.739], [10.202, 5.258, 17.74], [8.542, 6.394, 17.976], [10.299, 1.002, 21.51], [3.198, 3.45, 19.255], [5.158, 7.589, 19.677], [8.548, 4.947, 19.531], [5.203, 1.174, 17.769], [10.359, 3.82, 19.235], [10.358, 9.186, 19.153], [6.84, 9.033, 19.158], [6.799, 4.781, 22.899], [0.213, 2.77, 17.418], [5.051, 8.733, 23.263], [3.211, 1.986, 17.836], [5.051, 7.365, 21.793], [4.828, 4.745, 18.93], [3.295, 3.53, 21.313], [6.799, 6.248, 21.504], [10.303, 3.53, 21.316], [10.299, 4.779, 22.902], [3.297, 1.001, 21.508], [8.494, 1.17, 17.758], [5.046, 3.483, 23.263], [1.552, 8.729, 23.265], [6.857, 7.732, 17.606], [10.298, 6.249, 21.508], [4.93, 5.807, 15.958], [1.551, 3.482, 23.275], [1.548, 0.672, 23.325], [8.549, 0.676, 23.324], [1.835, 10.038, 18.799], [8.546, 5.927, 23.322], [6.806, 3.528, 21.316], [5.05, 0.674, 23.317], [5.088, 2.326, 19.668], [5.05, 2.115, 21.792], [6.807, 8.778, 21.31], [1.556, 0.956, 17.184], [1.548, 7.364, 21.79], [1.548, 5.926, 23.322], [8.55, 7.366, 21.791], [1.313, 6.476, 17.814], [8.672, 2.438, 19.494], [9.543, 6.074, 13.265], [1.756, 4.89, 19.149], [1.452, 7.618, 19.632], [10.299, 10.026, 22.896], [3.31, 8.698, 19.231], [6.902, -0.072, 17.6], [4.805, 9.972, 18.849], [3.301, 6.25, 21.508], [6.802, 10.029, 22.895], [10.301, 8.778, 21.309], [8.582, 10.165, 19.38], [6.832, 3.815, 19.221], [8.48, 7.646, 19.648], [1.548, 2.117, 21.799], [8.551, 2.119, 21.797], [3.298, 10.026, 22.894], [8.554, 3.484, 23.274], [10.184, 7.833, 17.702], [1.927, 4.69, 16.447], [3.298, 4.778, 22.9], [6.803, 1.0, 21.505], [1.47, 2.244, 15.369], [5.051, 5.926, 23.325], [8.553, 8.732, 23.266], [5.272, 6.386, 17.795], [3.298, 8.778, 21.308], [3.341, 7.21, 17.832], [4.151, 0.142, 14.109], [6.947, 5.133, 17.634], [0.358, 9.213, 14.471], [7.713, 4.466, 14.199], [6.061, 3.626, 15.646], [3.079, 5.902, 15.478], [6.031, 6.657, 13.394], [4.97, 1.445, 15.879], [8.992, 2.191, 13.709], [8.597, 9.21, 15.432], [8.531, 1.279, 15.808], [2.2, 2.961, 12.64], [6.782, 2.513, 17.699], [0.259, 9.568, 12.07], [1.633, 7.277, 15.898], [10.083, 4.191, 15.16]]}, "run_times": ["melt and quench of 2 cells with the learned potential PET-MAD, 64 runs (160 atoms): 2,063 to 6,401 s each on 4 vCPUs (AMD EPYC, Intel Xeon).", "r²SCAN relaxation, 127 runs (160 atoms): 87 to 799 s each on 16 vCPUs (AMD EPYC, Intel Xeon).", "HSE06 single point, 4 runs (160 atoms): 402 to 529 s each on 16 vCPUs (AMD EPYC)."]}